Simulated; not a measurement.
{"title": "On bare amorphous Al₂O₃, one Al atom takes 2 CH₃COO", "sort": "removal by an acid", "process": "A model of a step in thermal atomic layer etching. Materials and reagents are varied systematically, so this pair needn't be a known or workable etch.", "surface": "bare amorphous Al₂O₃. The reacting atom is one of the top Al atoms, chosen for its low coordination. It starts with 3 O as neighbours.", "notation": "Each energy is that of its equation's right side less the left, so it's negative where energy is released. What isn't in square brackets is a gas.", "series": [{"series": "On oxides, a metal atom takes 2 CH₃COO", "what_changes": "the surface", "here": "bare amorphous Al₂O₃"}, {"series": "On bare amorphous Al₂O₃, one Al atom takes 2 of an anionic ligand", "what_changes": "the ligand", "here": "CH₃COO"}, {"series": "On bare amorphous Al₂O₃, one Al atom takes one CH₃COO after another", "what_changes": "their number", "here": 2}], "method": {"slab": "The slab was cut from a glass that the learned potential PET-MAD-S 1.6 quenched from the melt, and that r²SCAN+rVV10 relaxed to zero stress. Its lower part is held, and carries three split water molecules. That potential placed the water, and annealed the slab, and r²SCAN+rVV10 then chose among several forms. For this record DFT relaxed all but the 52 held atoms of the slab's 99 (Al₃₆H₆O₅₇), in a periodic cell of 10.36 by 10.70 Å at 90° (1.11 nm²) that is 30 Å high.", "dft": "Plane-wave PAW DFT in our DFT code, with a cutoff of 570 eV (around which the plane waves fade out), the Γ point alone, Gaussian smearing of 0.02 eV and a dipole correction. Each gas is one molecule in a box, at the same cutoff. Structures were converged on r²SCAN+rVV10's own forces, to 0.03 eV/Å unless a doubt says otherwise, by our optimiser, in which a learned potential only chooses the next point. Each energy is then a single point with a search for lower electronic states, magnetic ones included. The values in HSE06-D3(BJ), rev-vdW-DF2, RPBE and ωB97M-V are such single points on r²SCAN+rVV10's structures, and not those methods' own minima or saddles. RPBE has no dispersion term, so can put a state that dispersion binds, as it does a large adsorbed molecule, far too high.", "search": "Each changed surface was searched with the potential PET-MAD-S 1.6, learned from r²SCAN without spin, with D3(BJ) added, in 480 to 720 relaxations from random starts, short hot dynamics, ligands placed anew, hops of anions and hops of protons. Only forms in which every ligand is whole and bonded to the reacting atom, and no other metal atom has moved by over 1.6 Å, were counted. Those counts include a deeper search, from new starts and with more moves of anions, for the surface with 1 CH₃COO on its Al atom and 1 H on its O atoms and the surface with 2 CH₃COO on its Al atom and 2 H on its O atoms. For the surface with 2 CH₃COO on its Al atom and 2 H on its O atoms, DFT also relaxed a form that was found from another start. Molecules' shapes and spins were searched with the learned potential OrbMol-v2. DFT relaxed the lowest one or few of each, and its own lowest is given. A lower form may exist."}, "known_errors": ["This sort missed our check against whether acetylacetone etches oxide powders continuously, a little or not at all, which tests only an order. Over 9 cases, the energy of an atom's whole removal from one flat face in r²SCAN+rVV10 put 7 of 20 like pairs (35%) in the measured order, where the mark was 75% and chance gives 50%. So these energies alone don't tell which oxides an acid etches. No other acid was tested. Split afterwards, 4 of 6 pairs of one valence were right, but only 3 of the other 14. The likely reason is that these energies lack the entropy of the gas that is used up, and so favour a metal that takes more ligands.", "A search with twice the effort and another seed led DFT to a form of one of the changed surfaces over 0.1 eV lower in 11 of 46 repeated cases (by up to 1.33 eV). Those repeats were made without any deeper search. On halides, slabs with 1.5 to 2.1 times the atoms changed 12 cases' energies by 0.076 eV on average (2.1% of their mean size), and by at most 0.22. VASP, on the same structures and where it found the same total moments, changed 26 cases' energies by 0.035 eV on average (1.3% of their mean size), and by at most 0.18. A finer k-mesh changed 24 cases' energies by 0.007 eV on average (0.2% of their mean size), and by at most 0.08.", "With two or more ligands on the atom, one search alone can miss a far lower form. ", "Molecules and crystals passed our check of the changes between like cases, against measured or tabulated enthalpies, which include the vibrations that these energies lack. r²SCAN+rVV10's mean errors, with their shares of the enthalpies' mean size, were 0.17 eV (5%) for 19 sublimations of halides, 0.10 eV (9%) for 13 gaseous dimers and adducts, 0.31 eV (33%) for 9 gas reactions that each exchange two to four F for Cl (half of it from InF₃ alone) and 0.33 eV (35%) for 4 reactions that form gaseous acetylacetonates. In the first two groups its values mostly lie above the enthalpies. On r²SCAN+rVV10's structures the four shares were 4, 8, 50 and 52% in HSE06-D3(BJ); 11, 10, 39 and 46% in rev-vdW-DF2; 43, 42, 41 and 53% in RPBE; 4, 5, 35 and 24% in ωB97M-V.", "Energies are electronic ones, extrapolated to no smearing, with no zero-point, thermal or entropy terms and no spin–orbit coupling. They hold for this slab and coverage, and the slab's size wasn't varied for this case.", "These are differences between minima. No barrier was calculated, nor any decomposition of the ligands, and each gas is the one written molecule, though some would condense or form larger ones."], "doubts": ["This is one patch of 1.1 nm² of one glass, whose sites differ from each other and from other patches'."], "values": [{"quantity": "energy to take up the last ligand from its acid", "definition": "[the surface with 1 CH₃COO on its Al atom and 1 H on its O atoms] + CH₃COOH → [the surface with 2 CH₃COO on its Al atom and 2 H on its O atoms]", "eV": {"r²SCAN+rVV10": -3.22, "HSE06-D3(BJ)": -3.07, "rev-vdW-DF2": -3.07, "RPBE": -2.35, "ωB97M-V": -3.24}, "agreement": "The 4 methods with dispersion agree on the sign, and span 0.17 eV, or 5% of r²SCAN+rVV10's value. RPBE, without dispersion, has the same sign as r²SCAN+rVV10."}], "notes": ["With 2 CH₃COO, 1 proton lies under the surface, and no way there was calculated. So that state's energy isn't that of binding on top.", "With 2 CH₃COO, 1 of the surface's own O has changed site. That state's energy includes this, on which the methods can differ much."], "states": {"about": "All of these are r²SCAN+rVV10's, unless a key names another method. An atom's number is its place in the cell, and a bonded neighbour is any atom within about 1.3 times the sum of the covalent radii. A slab's gap and edges are those of the whole thin slab at its k-points, surface states and underside included, so they aren't the material's own. The dipole is the whole cell's, and is positive where its positive end is on top. Numbers differ from state to state. Positions are those of the reacting atom, its ligands and their bonded neighbours, or of the atoms around a vacancy, with the vacuum along +z.", "each": [{"state": "the starting surface", "formula": "Al₃₆H₆O₅₇", "bonded_neighbours_Å": {"Al88": "O71 1.67, O82 1.67, O61 1.76"}, "bonds_that_tie_it_to_the_surface_Å": {"Al88": [1.67, 1.67, 1.76]}, "bader_charges_e": {"Al88": 2.54}, "gap_eV": {"r²SCAN+rVV10": 4.33, "HSE06-D3(BJ)": 5.39}, "band_edges_from_the_vacuum_eV": {"r²SCAN+rVV10": {"highest_filled": -7.2, "lowest_empty": -2.87}, "HSE06-D3(BJ)": {"highest_filled": -8.03, "lowest_empty": -2.64}}, "dipole_e_Å": -0.65, "positions_Å": "O61 0.70 5.59 14.79; O71 -1.60 6.80 16.09; O82 1.18 8.15 15.52; Al88 -0.02 6.99 15.59"}, {"state": "the surface with 1 CH₃COO on its Al atom and 1 H on its O atoms", "formula": "Al₃₆C₂H₁₀O₅₉", "other_starts_relaxed_by_dft_lie_higher_by_eV": [0.3, 0.31, 0.41], "bonded_neighbours_Å": {"Al88": "O82 1.71, O61 1.76, O71 1.79, O101 1.80", "H100": "O71 0.96"}, "bonds_that_tie_it_to_the_surface_Å": {"Al88": [1.71, 1.76, 1.79]}, "ligands'_bonds_to_metal_atoms_Å": ["CH₃COO: O101–Al88 1.80, O104–Al73 1.95"], "rise_from_its_starting_place_Å": 0.14, "bader_charges_e": {"Al88": 2.58, "O101": -1.4, "O104": -1.33, "sum over the ligands": -0.88}, "gap_eV": {"r²SCAN+rVV10": 4.2, "HSE06-D3(BJ)": 5.21}, "dipole_e_Å": 0.37}, {"state": "the surface with 2 CH₃COO on its Al atom and 2 H on its O atoms", "formula": "Al₃₆C₄H₁₄O₆₁", "other_starts_relaxed_by_dft_lie_higher_by_eV": [0.36, 1.37, 1.59, 1.59, 1.64], "bonded_neighbours_Å": {"Al88": "O82 1.77, O112 1.81, O61 1.83, O102 1.89, O90 1.90", "H100": "O61 0.96", "H101": "O69 0.96"}, "bonds_that_tie_it_to_the_surface_Å": {"Al88": [1.77, 1.83, 1.9]}, "ligands'_bonds_to_metal_atoms_Å": ["CH₃COO: O102–Al88 1.89, O105–Al73 1.80", "CH₃COO: O109–Al75 1.85, O112–Al88 1.81"], "rise_from_its_starting_place_Å": 0.74, "bader_charges_e": {"Al88": 2.6, "O102": -1.36, "O105": -1.4, "O109": -1.37, "O112": -1.38, "sum over the ligands": -1.77}, "gap_eV": {"r²SCAN+rVV10": 4.22, "HSE06-D3(BJ)": 5.49}, "band_edges_from_the_vacuum_eV": {"r²SCAN+rVV10": {"highest_filled": -5.54, "lowest_empty": -1.32}, "HSE06-D3(BJ)": {"highest_filled": -6.37, "lowest_empty": -0.88}}, "dipole_e_Å": 0.49, "positions_Å": "O61 -1.88 6.37 16.42; O69 4.40 3.26 12.47; Al73 2.95 8.30 14.64; Al75 -1.19 2.35 15.49; O82 0.65 5.37 14.84; Al88 -0.30 5.45 16.33; O90 -1.51 4.22 15.53; H100 -1.97 7.30 16.62; H101 4.67 2.63 11.80; O102 0.49 6.94 17.19; C103 1.02 7.96 16.70; C104 1.18 9.20 17.52; O105 1.39 8.00 15.48; H106 0.47 9.93 17.13; H107 1.00 9.01 18.57; H108 2.17 9.63 17.34; O109 -0.45 2.27 17.19; C110 0.12 3.12 17.93; C111 0.76 2.63 19.19; O112 0.23 4.36 17.68; H113 0.60 3.35 19.99; H114 0.39 1.65 19.46; H115 1.83 2.57 19.01"}, {"state": "CH₃COOH", "formula": "C₂H₄O₂", "bonded_neighbours_Å": {"H1": "O2 0.97"}, "bader_charges_e": {"H1": 0.59, "O5": -1.23}}]}, "run_times": ["r²SCAN+rVV10 relaxation in our DFT code, with the learned potential PET-MAD choosing the steps, 11 runs (99 to 115 atoms): 54 to 171 s each on 16 vCPUs (AMD EPYC, AMD EPYC 9755, Intel Xeon).", "r²SCAN+rVV10 single point in our DFT code, with a search for lower electronic states, 11 runs (99 to 115 atoms): 43 to 151 s each on 16 vCPUs (AMD EPYC, Intel Xeon, Intel Xeon 6975P-C).", "search for low forms with the learned potential PET-MAD and D3(BJ), 6 runs (101 to 115 atoms): 1,501 to 6,812 s each on 16 vCPUs (AMD EPYC).", "search for low forms with the learned potential PET-MAD and D3(BJ), 2 runs (99 atoms): 2,168 to 2,262 s each on 32 vCPUs (AMD EPYC).", "rev-vdW-DF2 single point in our DFT code, with a search for lower electronic states, 3 runs (99 to 115 atoms): 41 to 97 s each on 16 vCPUs (AMD EPYC, AMD EPYC 9755, Intel Xeon).", "RPBE single point in our DFT code, with a search for lower electronic states, 3 runs (99 to 115 atoms): 36 to 58 s each on 16 vCPUs (AMD EPYC, AMD EPYC 9755, Intel Xeon).", "HSE06-D3(BJ) single point in our DFT code, with a search for lower electronic states (99 atoms): 18 s on one H200.", "ωB97M-V single point in our DFT code, with a search for lower electronic states (99 atoms): 24 s on one H200.", "HSE06-D3(BJ) single point in our DFT code, with a search for lower electronic states (107 atoms): 171 s on 16 vCPUs (AMD EPYC).", "ωB97M-V single point in our DFT code, with a search for lower electronic states (107 atoms): 438 s on 16 vCPUs (AMD EPYC).", "HSE06-D3(BJ) single point in our DFT code, with a search for lower electronic states (115 atoms): 15 s on one H100.", "ωB97M-V single point in our DFT code, with a search for lower electronic states (115 atoms): 24 s on one H100.", "search for a molecule's low forms with the learned potential OrbMol-v2 (8 atoms): 14 s on 8 vCPUs (Intel Xeon).", "r²SCAN+rVV10 relaxation of a molecule in our DFT code, with the learned potential OrbMol-v2 choosing the steps (8 atoms): 18 s on 16 vCPUs (AMD EPYC).", "r²SCAN+rVV10 single point of a molecule in our DFT code, with a search for lower electronic states (8 atoms): 40 s on 8 vCPUs (AMD EPYC).", "rev-vdW-DF2 single point of a molecule in our DFT code, with a search for lower electronic states (8 atoms): 25 s on 8 vCPUs (AMD EPYC).", "RPBE single point of a molecule in our DFT code, with a search for lower electronic states (8 atoms): 12 s on 8 vCPUs (AMD EPYC).", "HSE06-D3(BJ) single point of a molecule in our DFT code, with a search for lower electronic states (8 atoms): 28 s on 8 vCPUs (AMD EPYC).", "ωB97M-V single point of a molecule in our DFT code, with a search for lower electronic states (8 atoms): 117 s on 8 vCPUs (AMD EPYC)."]}